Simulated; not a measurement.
{"series": "Guests on sites of Ni at the coherent twin boundary on (1 1 1) in fcc Ni", "what_changes": "the guest", "about": "These values are gathered from the members' own records, and the series may have further members that aren't given here. A pair of members is compared in the methods that have both. The methods disagree on it if two put it in opposite orders, each by more than any stated margin, and it's otherwise too close to tell if one is within that margin. Signs are counted likewise. A percentage is null where the mean size is within the margin. Agreement between methods doesn't show that they're right.", "quantities": [{"quantity": "the segregation energy on the site nearest the fault's middle, in eV", "methods_and_checks": [{"for": ["a vacancy of Ni"], "about": "Each energy is against a site far from the fault, and is negative where the fault binds the guest. These segregation energies haven't been checked against measurements."}, {"for": ["Li on a site of Ni", "Be on a site of Ni", "Mg on a site of Ni", "Al on a site of Ni", "Si on a site of Ni", "P on a site of Ni", "S on a site of Ni", "Ca on a site of Ni", "Sc on a site of Ni", "Ti on a site of Ni", "V on a site of Ni", "Cr on a site of Ni", "Mn on a site of Ni", "Fe on a site of Ni", "Co on a site of Ni", "Cu on a site of Ni", "Zn on a site of Ni", "Ga on a site of Ni", "Ge on a site of Ni", "As on a site of Ni", "Se on a site of Ni", "Y on a site of Ni", "Zr on a site of Ni", "Nb on a site of Ni", "Mo on a site of Ni", "Ru on a site of Ni", "Rh on a site of Ni", "Pd on a site of Ni", "Ag on a site of Ni", "Cd on a site of Ni", "In on a site of Ni", "Sn on a site of Ni", "Sb on a site of Ni", "Te on a site of Ni", "La on a site of Ni", "Hf on a site of Ni", "Ta on a site of Ni", "W on a site of Ni", "Re on a site of Ni", "Os on a site of Ni", "Ir on a site of Ni", "Pt on a site of Ni", "Au on a site of Ni", "Pb on a site of Ni", "Bi on a site of Ni"], "about": "Each energy is against a site far from the fault, and is negative where the fault binds the guest. No segregation energy has been checked directly. The changes that they imply in an intrinsic fault's energy missed their check against four measured alloys of Cu and Ag, with 5 to 10% of solute: all fell, as measured, but the median error was 75% (8 mJ/m²), and the three of Cu fell too far."}], "members": [{"member": "a vacancy of Ni"}, {"member": "Li on a site of Ni"}, {"member": "Be on a site of Ni"}, {"member": "Mg on a site of Ni"}, {"member": "Al on a site of Ni"}, {"member": "Si on a site of Ni"}, {"member": "P on a site of Ni"}, {"member": "S on a site of Ni"}, {"member": "Ca on a site of Ni"}, {"member": "Sc on a site of Ni"}, {"member": "Ti on a site of Ni"}, {"member": "V on a site of Ni"}, {"member": "Cr on a site of Ni"}, {"member": "Mn on a site of Ni"}, {"member": "Fe on a site of Ni"}, {"member": "Co on a site of Ni"}, {"member": "Cu on a site of Ni"}, {"member": "Zn on a site of Ni"}, {"member": "Ga on a site of Ni"}, {"member": "Ge on a site of Ni"}, {"member": "As on a site of Ni"}, {"member": "Se on a site of Ni"}, {"member": "Y on a site of Ni"}, {"member": "Zr on a site of Ni"}, {"member": "Nb on a site of Ni"}, {"member": "Mo on a site of Ni"}, {"member": "Ru on a site of Ni"}, {"member": "Rh on a site of Ni"}, {"member": "Pd on a site of Ni"}, {"member": "Ag on a site of Ni"}, {"member": "Cd on a site of Ni"}, {"member": "In on a site of Ni"}, {"member": "Sn on a site of Ni"}, {"member": "Sb on a site of Ni"}, {"member": "Te on a site of Ni"}, {"member": "La on a site of Ni"}, {"member": "Hf on a site of Ni"}, {"member": "Ta on a site of Ni"}, {"member": "W on a site of Ni"}, {"member": "Re on a site of Ni"}, {"member": "Os on a site of Ni"}, {"member": "Ir on a site of Ni"}, {"member": "Pt on a site of Ni"}, {"member": "Au on a site of Ni"}, {"member": "Pb on a site of Ni"}, {"member": "Bi on a site of Ni"}]}, {"quantity": "the segregation energy on the next site, 2.0 Å from the fault's middle, in eV", "methods_and_checks": [{"for": ["a vacancy of Ni"], "about": "Each energy is against a site far from the fault, and is negative where the fault binds the guest. These segregation energies haven't been checked against measurements."}, {"for": ["Li on a site of Ni", "Be on a site of Ni", "Mg on a site of Ni", "Al on a site of Ni", "Si on a site of Ni", "P on a site of Ni", "S on a site of Ni", "Ca on a site of Ni", "Sc on a site of Ni", "Ti on a site of Ni", "V on a site of Ni", "Cr on a site of Ni", "Mn on a site of Ni", "Fe on a site of Ni", "Co on a site of Ni", "Cu on a site of Ni", "Zn on a site of Ni", "Ga on a site of Ni", "Ge on a site of Ni", "As on a site of Ni", "Se on a site of Ni", "Y on a site of Ni", "Zr on a site of Ni", "Nb on a site of Ni", "Mo on a site of Ni", "Ru on a site of Ni", "Rh on a site of Ni", "Pd on a site of Ni", "Ag on a site of Ni", "Cd on a site of Ni", "In on a site of Ni", "Sn on a site of Ni", "Sb on a site of Ni", "Te on a site of Ni", "La on a site of Ni", "Hf on a site of Ni", "Ta on a site of Ni", "W on a site of Ni", "Re on a site of Ni", "Os on a site of Ni", "Ir on a site of Ni", "Pt on a site of Ni", "Au on a site of Ni", "Pb on a site of Ni", "Bi on a site of Ni"], "about": "Each energy is against a site far from the fault, and is negative where the fault binds the guest. No segregation energy has been checked directly. The changes that they imply in an intrinsic fault's energy missed their check against four measured alloys of Cu and Ag, with 5 to 10% of solute: all fell, as measured, but the median error was 75% (8 mJ/m²), and the three of Cu fell too far."}], "members": [{"member": "a vacancy of Ni"}, {"member": "Li on a site of Ni"}, {"member": "Be on a site of Ni"}, {"member": "Mg on a site of Ni"}, {"member": "Al on a site of Ni"}, {"member": "Si on a site of Ni"}, {"member": "P on a site of Ni"}, {"member": "S on a site of Ni"}, {"member": "Ca on a site of Ni"}, {"member": "Sc on a site of Ni"}, {"member": "Ti on a site of Ni"}, {"member": "V on a site of Ni"}, {"member": "Cr on a site of Ni"}, {"member": "Mn on a site of Ni"}, {"member": "Fe on a site of Ni"}, {"member": "Co on a site of Ni"}, {"member": "Cu on a site of Ni"}, {"member": "Zn on a site of Ni"}, {"member": "Ga on a site of Ni"}, {"member": "Ge on a site of Ni"}, {"member": "As on a site of Ni"}, {"member": "Se on a site of Ni"}, {"member": "Y on a site of Ni"}, {"member": "Zr on a site of Ni"}, {"member": "Nb on a site of Ni"}, {"member": "Mo on a site of Ni"}, {"member": "Ru on a site of Ni"}, {"member": "Rh on a site of Ni"}, {"member": "Pd on a site of Ni"}, {"member": "Ag on a site of Ni"}, {"member": "Cd on a site of Ni"}, {"member": "In on a site of Ni"}, {"member": "Sn on a site of Ni"}, {"member": "Sb on a site of Ni"}, {"member": "Te on a site of Ni"}, {"member": "La on a site of Ni"}, {"member": "Hf on a site of Ni"}, {"member": "Ta on a site of Ni"}, {"member": "W on a site of Ni"}, {"member": "Re on a site of Ni"}, {"member": "Os on a site of Ni"}, {"member": "Ir on a site of Ni"}, {"member": "Pt on a site of Ni"}, {"member": "Au on a site of Ni"}, {"member": "Pb on a site of Ni"}, {"member": "Bi on a site of Ni"}]}]}